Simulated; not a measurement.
{"formula": "Ba8AuP5", "space_group": "I-4", "property": "refractive index and optical absorption", "method": {"name": "r²SCAN+rVV10 by independent particles, moved to HSE06's gap, without excitons, local fields, phonons or spin–orbit coupling", "program": "dft", "known_error": "In our tests on 54 crystals with direct gaps over 1.2 eV, it missed the refractive index measured below the gap by 3% on average, while Abbe numbers were about a quarter too high, and absorption near the edge was often only half the measured."}, "notes": ["If p, d or f levels of Au form a band edge, spin–orbit coupling mixes them, which can brighten a weak or forbidden transition, though not one that parity forbids, and can shrink the spread between polarisations.", "The onsets share the error of HSE06's gap. In our tests on 150 semiconductors to which it gave 1 to 4 eV, HSE06 missed the measured gap by 0.3 eV on average, and was up to about 1 eV too narrow in ionic ones.", "Coordinates of k are in the reciprocal axes of the conventional cell.", "The remaining notes are on the crystal's structure and ground state.", "The gap in r²SCAN+rVV10 is typically 20 to 30% too narrow, by our tests.", "With spin–orbit coupling a gap in r²SCAN+rVV10 is usually too narrow, so it needn't be nearer the real one than the gap without."], "caution": "Some of these results are doubtful; see the notes after them.", "structure": {"cell": {"a": 9.784, "c": 9.695}, "sites": [["Ba", "8g", 0.0666, 0.1879, 0.3138], ["Ba", "8g", 0.0791, 0.3327, 0.9425], ["Au", "2a", 0, 0, 0], ["P", "2c", 0, 0.5, 0.25], ["P", "8g", 0.1307, 0.2548, 0.6254]], "relaxed_in": "r²SCAN+rVV10", "starting_structure": "a calculated one from the Alexandria database"}, "values": {"refractive_index_at_long_wavelengths": 3.08, "electronic_permittivity": 9.46, "refractive_index_at_589_nm": 3.87, "refractive_index_at_589_nm_by_polarisation": {"across c": 3.96, "along c": 3.69}, "birefringence_at_long_wavelengths": 0.211, "birefringence_at_589_nm": 0.269, "abbe_number": null, "onset_of_direct_absorption_at_1_per_μm_eV": 1.57, "onset_above_band_gap_eV": 0.08, "onset_of_direct_absorption_at_10_per_μm_eV": 1.72, "direct_absorption_at_589_nm_per_μm": 31, "efficiency_of_an_ideal_solar_cell_0.5_μm_thick_by_direct_absorption_percent": 29.1}, "ground_state": {"method": "r²SCAN+rVV10", "program": "dft", "energy_above_hull_meV_per_atom": 0, "magnetic_order": "none"}, "notes_on_the_results": {"notes": ["Every transition is moved up by 0.36 eV, which makes the least direct gap 1.57 eV, as in HSE06. The band gap in HSE06 is 1.50 eV, and without phonons nothing is absorbed between the two.", "The transition across r²SCAN+rVV10's least direct gap, at a point near k = (0.5, 0.17, 0.5), is weak: its Kane energy 2|p|²/m is 0.37 eV, as a mean over polarisations (0.01 across c and 1.1 along c). The first transition at that point whose mean Kane energy is 1 eV or more lies 1.17 eV higher.", "Some polarisation reaches 1 per μm at 1.57 eV, and at 1.66 eV all of them do, a spread of 0.08 eV. By axis, it is first reached at 1.66 eV across c and 1.57 eV along c.", "Up to 9 eV, the mean ε₂, smoothed by 0.1 eV, has peaks of 10 at 2.2 eV, 11 at 2.9 eV and 9.5 at 5.1 eV.", "Light of 589 nm lies above the direct gap, so the index there is the real part of a complex one, which we haven't tested and which can change fast with the wavelength. The mean index doesn't rise from 656 nm to 486, where it is 4.00 and 3.59, so it has no Abbe number.", "Sunlight (AM1.5G) offers 29.1 mA/cm² above the band gap of 1.50 eV, of which a film 500 nm thick on a mirror, with no reflection at its front, absorbs 26.5 by direct transitions. With only the radiative loss of a perfect absorber with that gap, a film's efficiency would be 29.1%.", "Spin–orbit coupling, which is left out, narrows the least direct gap by 0.16 eV, and may move the onsets by as much."]}, "run_times": {"this_property": ["HSE06 single point with band energies (14 atoms, 32 k-points, bands at 3 k-points): 46 s on 16 vCPUs (AMD EPYC).", "r²SCAN+rVV10 single point with independent-particle optics (14 atoms, 32 k-points, 182 bands, k·p interpolation between the k-points): 74 s on 4 vCPUs (AMD EPYC).", "r²SCAN+rVV10 single point with independent-particle optics (14 atoms, 32 k-points, 1 k-point for the optics, 64 empty bands): 54 s on 4 vCPUs (AMD EPYC).", "Together these used 21 vCPU-minutes."]}}